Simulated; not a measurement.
{"formula": "Ag2Al2SeS3", "space_group": "C2", "property": "point defect", "of": {"defect": "F on Se's site"}, "method": {"name": "r²SCAN supercell at one k-point, searched from several starting structures in PBEsol, corrected for its size, and set against HSE06's band edges", "program": "VASP 6.6.1, with our DFT code for the band edges and the permittivity, and pydefect 0.10.1 for the correction", "known_error": "Twenty donors' levels were 0.15 eV from measured ones on average, but the seven deeper than 0.1 eV were 0.4 off and the worst 1.4; formation energies were 0.5 eV off for Schottky and Frenkel pairs, nearly all in halides, and a like calculation of neutral oxygen vacancies was 0.8 eV off."}, "notes": ["Charges from +1 to −1 were calculated, in a supercell of 48 atoms whose images lie 10.5 Å apart. There, at one mean-value k-point, away from Γ, VASP relaxed ten defect structures with PBEsol, and then, with r²SCAN, the best at each charge that the defect held. A relaxation stops, often at its first step in the second functional, once it is predicted to gain under 4 meV more in the first or 8 meV in the second, and that gain is counted. One that runs out of steps may have up to 50 meV left. The size correction (after Kumagai and Oba) uses a static permittivity of 7.7 to 8.0 by axis.", "F₂ is taken as no richer than at 1000 K and 1 bar, and all else is at 0 K.", "The remaining notes are on the crystal's structure and ground state.", "r²SCAN puts Cu's and Ag's filled d levels too high, so such a compound's gap is typically 0.6 to 1.1 eV too narrow, and can close."], "caution": "Some of these results are doubtful; see the notes after them.", "structure": {"cell": {"a": 11.923, "b": 5.751, "c": 5.847, "beta": 118.53}, "sites": [["Ag", "4c", 0.1339, 0, 0.871], ["Al", "4c", 0.127, 0.5177, 0.3822], ["Se", "2a", 0, 0.2957, 0], ["S", "2b", 0, 0.7198, 0.5], ["S", "4c", 0.2508, 0.267, 0.7026]], "relaxed_in": "r²SCAN", "starting_structure": "a calculated one from the Open Quantum Materials Database"}, "values": {"host_band_gap_eV": 2.91, "stable_charges": [1, -1], "transition_levels": [{"charges": "+1/-1", "above_valence_band_eV": 2.16, "below_conduction_band_eV": 0.75}], "formation_energy_with_fermi_level_at_valence_band_top_eV": {"+1": 0.17, "0": 2.79, "-1": 4.5}, "formation_energy_with_fermi_level_in_mid_gap_eV": 1.63, "growth_for_these_energies": {"favours_the_defect": "most", "chemical_potentials_from_elements_at_0_K_eV": {"F": -4.67, "Se": -0.74}, "in_equilibrium_with": ["elemental Ag", "solid AgAlS₂ from the Materials Project", "solid AlF₃ from the Materials Project", "solid Al₂S₃ from the Materials Project"]}, "capture_of_a_carrier": {"charge_before": -1, "captures": "hole", "zero_phonon_line_eV": 1.71, "relaxation_energy_eV": 0.63, "mean_phonon_energy_meV": 25, "huang_rhys_factor": 24.9, "classical_barrier_to_nonradiative_capture_eV": 0.46, "emission_peak_if_radiative_eV": 1.08, "emission_width_at_300_K_eV": 0.44}}, "ground_state": {"method": "r²SCAN", "program": "our DFT code", "energy_above_hull_meV_per_atom": 3, "magnetic_order": "none"}, "notes_on_the_results": {"notes": ["Aligned by the mean electrostatic potential, HSE06's valence-band top lies 0.52 eV below r²SCAN's, and its conduction-band bottom 0.11 eV above r²SCAN's, whose gap is 2.29 eV with the supercell's settings. Unless it is said below, a deep level stays put while those edges move, so its depth changes by that edge's shift.", "The level (+1/−1) takes more than one electron at once (negative U), and there the charge 0 lies 0.45 eV higher.", "At a charge of +1, it has 2 Al at 1.86 Å, where Se had 2 Al at 2.38 Å and 2 Ag at 2.68 Å (of which 2 Ag are now 3.94 Å away), and lies 0.9 Å off the site. At a charge of −1, it has 2 Al at 1.76 to 1.94 Å, where Se had 2 Al at 2.38 Å and 2 Ag at 2.68 Å (of which 2 Ag are now 3.07 to 3.14 Å away), and lies 1.6 Å off the site, and 2 Ag atoms have moved 0.9 to 1.0 Å towards the defect's site.", "These energies put the crystal 3 meV per atom above its competing phases of other formulas, which is within the functional's error, so it is taken as level with them, which narrows the chemical potentials' range or fixes them.", "At a charge of −1 the defect can capture a hole from the valence-band top, which frees 1.71 eV. The atoms then move, by 7.9 amu^½ Å in mass-weighted distance, and give 0.63 eV to phonons, so the emission peaks at 1.08 eV. Of that relaxation, 0.09 eV is the correction for the cell's size, mostly for the ions' polarisation beyond it. The motion and its forces are only those within the cell. By the forces that set off that motion, the phonons' mean energy is 25 meV, and so the Huang–Rhys factor is 25. That makes the band 0.30 eV wide at half its height in the cold, and 0.44 eV at 300 K. The two states' parabolas cross 0.46 eV up, which is the classical barrier to capture without light. Any error in HSE06's gap passes into these energies. This capture is at the level (0/−1), 1.71 eV above the valence-band top and 1.20 eV below the conduction-band bottom. That isn't among the levels above, since the state at a charge of 0 misses being stable by 0.45 eV where it comes nearest. In that state, with one unpaired electron and 58% of the atoms' spin on two Ag, one Al and one S, it has 2 Al at 1.79 to 1.91 Å, where Se had 2 Al at 2.38 Å and 2 Ag at 2.68 Å (of which 2 Ag are now 3.03 to 3.14 Å away), and lies 1.1 Å off the site, and one Ag atom has moved 0.7 Å towards the defect's site. Stiff modes rule the phonons' mean energy, so the Huang–Rhys factor is a lower bound. In our tests in GaN, this method's emission peaks were 0.15 to 0.9 eV too low.", "These further numbers aren't settled. At a charge of 0 the search for a trapped electron found one that is bound by 0.34 eV, but only 22% of it lies on its leading atom. The distortion that traps the electron costs 1.61 eV, so that its light would peak at 0.97 eV.", "Only the nearest neighbours are listed, so longer bonds may be left out. HSE06 often makes so wide a gap too narrow, by a few tenths of an eV or, in the widest, by over 2 eV, so levels may lie further from one edge or both than is given, and one just inside the true gap may be missed. The edges' error also passes into the formation energies of charged states, and of those with a shallow or localised carrier."]}, "run_times": {"this_property": ["Our DFT code, r²SCAN single point (8 atoms, 60 k-points): 9 s on 4 vCPUs (AMD EPYC).", "Our DFT code, HSE06 single point with band energies (8 atoms, 60 k-points, bands at 3 k-points): 57 s on 16 vCPUs (AMD EPYC).", "Our DFT code, r²SCAN single point with band energies (8 atoms, 5×5×5 k-mesh, bands at 4 k-points): 13 s on 4 vCPUs (AMD EPYC).", "Our DFT code, r²SCAN DFPT Γ-point phonons, permittivity and Born charges with their ground state (8 atoms, 96 k-points, further k-points of its own for the field's response): 37 s on 16 vCPUs (AMD EPYC).", "pydefect, finite-size charge corrections, 13 runs: 2 to 3 s each on 4 vCPUs, summing to 28 s.", "Its runs, timed or not, include those on the perfect crystal, and any on an element, but not those behind its hull of competing phases."]}}